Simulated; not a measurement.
{"what": "The passage of one Cu atom through monolayer 1H-MoS₂ with O in place of one S of the upper face.", "series": ["Metals through monolayer 1H-MoS₂ with O in place of one S of the upper face (the metal changes)", "Cu through openings in monolayer 1H-MoS₂ (the opening changes)", "Cu through sheets with O in place of one chalcogen of the upper face (the sheet changes)"], "method": "Plane-wave PAW DFT in our DFT code, with a smooth cutoff about 540 eV, Gaussian smearing of 0.01 eV, a dipole correction and a search for lower electronic states at each minimum and top. Structures, and every value that names no other method, are from r²SCAN+rVV10 on Γ alone, at its own lattice constant. The values of HSE06+rVV10, rev-vdW-DF2, RPBE are single points at those structures, and not their own minima or saddles. HSE06's rVV10 has our DFT code's own fitted damping. RPBE has no dispersion. Each value under energies includes the change that r²SCAN+rVV10 gave on a Γ-centred 3×3 k-mesh. The periodic cell is neutral, with one guest, and the sheet free-standing, with no substrate, metal film or field. Energies are static, with no zero-point or thermal terms, and with collinear spin and no spin–orbit coupling.", "search": "The learned potential PET-MAD-S 1.6 proposed the structures: it dropped the atom on up to ten spots of each face (or of one, where they're alike) and put it at 16 random places in the sheet, all within 2.4 Å of the defect's middle, and relaxed 14 ways through, of which 3 had their minima relaxed in DFT. The minima and tops given here were then relaxed in r²SCAN+rVV10, with every atom free and the cell fixed, the tops by a climbing elastic band. The atom was also dropped into the widest channel in r²SCAN+rVV10 itself. The path is the lowest over all those hops, which may be joined through copies by symmetry. Hops that looked far lower than the highest weren't climbed. No path was tried on which the atom stays behind in place of one of the sheet's, so a lower route may exist.", "lab_check": "The barriers are unchecked, as we found no measured one for a metal's passage through a known opening. Against related measurements, mostly on supported sheets or bulk crystals, r²SCAN+rVV10 missed two of our marks. Taking a top under the free atom's energy plus 0.3 eV as passable, it gave 4 of 5 reported outcomes (3 of them inferred with DFT's help), but not the only one that was blocked, Au at bilayer silica. For K on graphene it gave a binding 46% (0.46 eV) stronger, and a height just over 7% lower, than those on graphite, against marks of 25% and 7%. It met our marks on 6 bond lengths in graphene's holes (1.2% off on average; 4 are EXAFS fits of N-doped carbon powders) and on adatoms' sites and magnetism (5 of 6 right, but not Co's site).", "known_errors": "The search can miss a lower path or minimum. A second one, with other random starts and twice the effort, moved 5 of 58 random cases' barriers by over 0.1 eV: one down by 0.4 eV (53%), and four up by 8 to 14%. Another learned potential led DFT to a barrier over 0.1 eV lower in 2 of 27 (by 4 to 5%), and to such a deeper minimum in 1 of 28 (by 7% of its binding). Cells about twice as large moved 10 barriers by 0.05 eV on average (1.5% of their mean, but 45% of the smallest), and their binding energies by up to 7%, though the cases that depend most on the k-mesh weren't among them. In 4 cases VASP, on the same structures, differed by up to 0.02 eV in the barrier (at most 8%) and up to 0.13 eV in the binding energy (29% of that one).", "definitions": "A minimum counts if the guest has pulled none of the sheet's atoms from its place and lies within 3.2 Å of the defect's axis, or else only where no other was found. A landing is the lowest such one that an atom dropped from that side relaxed into, which can lie within the sheet, or at which the proposed paths stopped at over 2.1 Å from the middle on that side, if the way from there has the same top. A barrier is the path's top over that landing, so it leaves out the energy to get away again afterwards. The binding energy is the free atom's and the empty sheet's, less that of the deepest minimum that counts, which needn't lie on the path. A height is over the sheet's middle plane, as that lies about the atom. The solid metal is fcc Cu.", "empty_sheet": {"cell": "Mo27S53O1", "unstrained_lattice_constant_A": 3.172, "faces_are_alike": false, "widest_straight_channel_radius_to_the_nuclei_A": 1.78, "cell_moment_muB": {"r²SCAN+rVV10": 0.0, "HSE06+rVV10": 0.0, "rev-vdW-DF2": 0.0, "RPBE": 0.0}, "highest_filled_and_lowest_empty_level_from_the_upper_vacuum_eV": {"r²SCAN+rVV10": [-6.13, -4.46], "HSE06+rVV10": [-6.46, -4.34]}, "about": "This is the lowest form that was found from starts near the plain cut. One whose atoms have hopped to other sites could be lower.", "largest_move_as_the_opening_relaxed_A": 0.18}, "free_atom_moment_muB": {"r²SCAN+rVV10": 1.0, "HSE06+rVV10": 1.0, "rev-vdW-DF2": 1.0, "RPBE": 1.0}, "energies": {"barrier_from_above_eV": {"r²SCAN+rVV10": 4.31, "HSE06+rVV10": 4.17, "rev-vdW-DF2": 4.41, "RPBE": 4.61}, "barrier_from_below_eV": {"r²SCAN+rVV10": 4.43, "HSE06+rVV10": 4.29, "rev-vdW-DF2": 4.47, "RPBE": 4.72}, "binding_energy_eV": {"r²SCAN+rVV10": 1.79, "HSE06+rVV10": 1.4, "rev-vdW-DF2": 1.34, "RPBE": 0.77}, "top_over_the_free_atom_eV": {"r²SCAN+rVV10": 2.64, "HSE06+rVV10": 2.88, "rev-vdW-DF2": 3.13, "RPBE": 3.95}, "deepest_minimum_over_the_solid_metal_eV": {"r²SCAN+rVV10": 2.35}, "top_over_the_solid_metal_eV": {"r²SCAN+rVV10": 6.78}, "deepest_minimum_over_an_adatom_on_the_perfect_sheet_eV": {"r²SCAN+rVV10": -0.01, "HSE06+rVV10": -0.03, "rev-vdW-DF2": 0.02, "RPBE": 0.01}, "top_over_an_adatom_on_the_perfect_sheet_eV": {"r²SCAN+rVV10": 4.42, "HSE06+rVV10": 4.25, "rev-vdW-DF2": 4.48, "RPBE": 4.72}}, "agreement": {"barrier_from_above": "The 4 functionals span 0.44 eV (10% of r²SCAN+rVV10's value), and agree on the sign.", "binding_energy": "The 4 functionals span 1.02 eV (57% of r²SCAN+rVV10's value), and agree on the sign.", "top_over_the_free_atom": "The 4 functionals span 1.31 eV (50% of r²SCAN+rVV10's value), and agree on the sign."}, "rates": {"about": "log₁₀ of the passages a second of an atom at the upper landing, by Arrhenius's law with an assumed, and not calculated, attempt frequency of 10¹³ per second. It leaves out getting away on the far side, and the atom's leaving by easier ways.", "at_100_C": {"r²SCAN+rVV10": -45.2, "HSE06+rVV10": -43.3, "rev-vdW-DF2": -46.6, "RPBE": -49.3, "spread_in_decades": 5.9}, "at_400_C": {"r²SCAN+rVV10": -19.3, "HSE06+rVV10": -18.2, "rev-vdW-DF2": -20.0, "RPBE": -21.5, "spread_in_decades": 3.3}}, "landing_from_above": {"height_A": 2.61, "nearest_neighbours_A": {"O": [2.06], "S": [2.25, 2.25], "Mo": [2.69]}, "guest_hirshfeld_moment_muB": 0.26, "guest_bader_charge_e": 0.53, "largest_move_of_a_sheet_atom_A": 0.07, "cell_moment_muB": {"r²SCAN+rVV10": 1.0, "HSE06+rVV10": 1.0, "rev-vdW-DF2": 1.0, "RPBE": 1.0}, "highest_filled_and_lowest_empty_level_from_the_upper_vacuum_eV": {"r²SCAN+rVV10": [-4.52, -4.34], "HSE06+rVV10": [-4.6, -4.13]}}, "landing_from_below": {"height_A": -2.75, "nearest_neighbours_A": {"S": [2.21, 2.22, 2.22], "Mo": [2.75]}, "guest_hirshfeld_moment_muB": 0.18, "guest_bader_charge_e": 0.5, "largest_move_of_a_sheet_atom_A": 0.1, "cell_moment_muB": {"r²SCAN+rVV10": 1.0, "HSE06+rVV10": 1.0, "rev-vdW-DF2": 1.0, "RPBE": 1.0}, "highest_filled_and_lowest_empty_level_from_the_upper_vacuum_eV": {"r²SCAN+rVV10": [-4.69, -4.47], "HSE06+rVV10": [-4.9, -4.35]}}, "top_of_the_path": {"height_A": -0.09, "nearest_neighbours_A": {"O": [2.0], "S": [2.26, 2.4, 2.46], "Mo": [2.37, 2.43, 2.66, 3.0]}, "guest_hirshfeld_moment_muB": 0.06, "guest_bader_charge_e": 0.42, "sheet_bonds_opened": ["Mo–O from 2.06 to 3.84 Å", "Mo–S from 2.41 to 4.02 Å"], "sheet_bonds_made": ["Mo–S from 4.07 to 2.55 Å", "Mo–S from 4.02 to 2.53 Å"], "largest_move_of_a_sheet_atom_A": 1.54, "cell_moment_muB": {"r²SCAN+rVV10": 1.0, "HSE06+rVV10": 1.0, "rev-vdW-DF2": 1.0, "RPBE": 1.0}, "highest_filled_and_lowest_empty_level_from_the_upper_vacuum_eV": {"r²SCAN+rVV10": [-5.59, -5.18], "HSE06+rVV10": [-5.92, -5.05]}, "energy_of_bending_the_sheet_alone_eV": 6.46}, "path": {"about": "From above to below, in r²SCAN+rVV10, without the finer mesh. Energies count from the landing from above, and the images' include the smearing's entropy.", "steps": [{"minimum_eV": 0.0, "height_A": 2.61, "nearest_neighbours_A": {"O": [2.06], "S": [2.25, 2.25], "Mo": [2.69]}}, {"hop": "climbed", "top_eV": 4.26, "images_height_A": [2.61, 2.46, 1.62, 0.86, -0.09, -0.96, -1.64, -1.99, -2.89], "images_eV": [0.0, 0.19, 1.22, 3.94, 4.26, 3.98, 3.86, 0.88, 0.09], "images_cell_moment_muB": [1.0, 1.0, 1.0, 1.0, 1.0, 1.0, 1.0, 1.0, 1.0]}, {"minimum_eV": 0.09, "height_A": -2.89, "nearest_neighbours_A": {"S": [2.25, 2.26, 2.26]}}, {"hop": "not climbed, as it looked far lower than the highest"}, {"minimum_eV": -0.14, "height_A": -2.75, "nearest_neighbours_A": {"S": [2.21, 2.22, 2.22], "Mo": [2.75]}}], "crosses_this_far_from_the_axis_A": 1.3, "higher_paths_tops_eV": [4.48]}, "structures": {"about": "Cartesian positions in Å, from r²SCAN+rVV10, of the guest and of 24 of the sheet's atoms about its way.", "cell": [[14.276, 8.242, 0.0], [-14.276, 8.242, 0.0], [0.0, 0.0, 17.0]], "empty": ["Mo 3.16 -1.82 -0.02", "Mo 1.52 0.88 -0.08", "S 3.10 0.01 1.53", "S 3.17 0.01 -1.58", "Mo -1.52 0.88 -0.08", "O 0.00 0.00 1.00", "S 0.00 0.00 -1.73", "Mo -3.17 3.65 0.00", "S -1.55 2.68 1.53", "S -1.60 2.74 -1.58", "Mo 0.00 3.64 -0.02", "S 1.55 2.68 1.53", "S 1.60 2.74 -1.58", "S 0.00 5.46 1.56", "Mo 3.17 3.65 0.00", "Mo -3.16 -1.82 -0.02", "S -1.54 -2.68 1.53", "S -1.57 -2.75 -1.58", "Mo 0.00 -1.75 -0.08", "S 1.54 -2.68 1.53", "S 1.57 -2.75 -1.58", "Mo -4.74 0.92 0.00", "S -3.10 0.01 1.53", "S -3.17 0.01 -1.58"], "landing_from_above": ["Cu -1.22 0.71 2.56", "Mo 3.16 -1.82 -0.02", "Mo 1.53 0.89 -0.07", "S 3.10 0.00 1.53", "S 3.17 0.01 -1.58", "Mo -1.52 0.88 -0.11", "O 0.01 -0.01 1.07", "S 0.01 0.00 -1.71", "Mo -3.19 3.65 0.00", "S -1.53 2.71 1.57", "S -1.60 2.75 -1.58", "Mo 0.01 3.65 -0.02", "S 1.56 2.68 1.53", "S 1.60 2.74 -1.58", "S 0.00 5.47 1.55", "Mo 3.17 3.65 0.00", "Mo -3.15 -1.83 -0.02", "S -1.54 -2.69 1.53", "S -1.57 -2.75 -1.58", "Mo 0.00 -1.77 -0.07", "S 1.55 -2.69 1.53", "S 1.58 -2.75 -1.58", "Mo -4.75 0.94 0.00", "S -3.11 -0.03 1.57", "S -3.18 0.01 -1.58"], "landing_from_below": ["Cu -1.63 0.94 -2.83", "Mo 3.16 -1.82 -0.02", "Mo 1.54 0.89 -0.09", "S 3.10 0.01 1.53", "S 3.19 0.01 -1.58", "Mo -1.52 0.88 -0.09", "O 0.01 0.00 0.95", "S 0.06 -0.03 -1.80", "Mo -3.19 3.66 -0.01", "S -1.56 2.68 1.50", "S -1.60 2.80 -1.62", "Mo 0.02 3.65 -0.03", "S 1.56 2.68 1.52", "S 1.62 2.75 -1.59", "S 0.00 5.46 1.56", "Mo 3.17 3.65 0.00", "Mo -3.15 -1.84 -0.03", "S -1.54 -2.69 1.52", "S -1.57 -2.78 -1.59", "Mo 0.00 -1.78 -0.09", "S 1.54 -2.69 1.53", "S 1.59 -2.77 -1.58", "Mo -4.76 0.94 -0.01", "S -3.10 0.01 1.50", "S -3.23 -0.02 -1.62"], "top_of_the_path": ["Cu -0.58 1.18 -0.14", "Mo 3.28 -1.86 -0.04", "Mo 1.82 0.79 -0.11", "S 3.29 -0.06 1.54", "S 3.39 -0.06 -1.65", "Mo -2.92 1.52 -0.03", "O 0.40 -0.11 1.03", "S 0.31 -0.08 -1.80", "Mo -3.08 3.99 0.00", "S -1.51 2.74 1.51", "S -1.57 2.83 -1.57", "Mo 0.09 3.75 -0.03", "S 1.63 2.65 1.49", "S 1.68 2.74 -1.58", "S 0.03 5.52 1.57", "Mo 3.21 3.63 -0.01", "Mo -3.26 -1.84 0.00", "S -1.51 -2.57 1.52", "S -1.55 -2.64 -1.54", "Mo 0.15 -1.73 -0.07", "S 1.65 -2.70 1.52", "S 1.66 -2.77 -1.59", "Mo -5.18 0.62 0.01", "S -3.45 -0.10 1.61", "S -3.49 -0.12 -1.63"]}, "run_times": ["relaxation with r²SCAN+rVV10 in our DFT code (3 atoms): 6 s on 8 vCPUs (AMD EPYC).", "starting structures, relaxed by the learned potential PET-MAD-S 1.6 (81 atoms): 47 s on 4 vCPUs (AMD EPYC).", "r²SCAN+rVV10 relaxations in our DFT code, with searches for lower electronic states, 12 runs (81 to 82 atoms): 110 to 235 s each on 16 vCPUs (AMD EPYC).", "a search for resting places and paths, by the learned potential PET-MAD-S 1.6 (82 atoms): 1,101 s on 8 vCPUs (AMD EPYC).", "r²SCAN+rVV10 climbing elastic band in our DFT code, with a search for lower electronic states at its top, 3 runs (82 atoms): 1,153 to 1,875 s each on 16 vCPUs (AMD EPYC).", "single points in our DFT code, with searches for lower electronic states, by r²SCAN+rVV10, rev-vdW-DF2, RPBE, 5 runs (1 to 82 atoms): 39 to 535 s each on 16 vCPUs (AMD EPYC).", "HSE06+rVV10 single point in our DFT code, started from r²SCAN+rVV10's, with searches for lower electronic states, 5 runs (1 to 82 atoms): 24 to 46 s each on one H200.", "single points in our DFT code, with searches for lower electronic states, by r²SCAN+rVV10 (81 atoms): 170 s on 16 vCPUs (AMD EPYC).", "r²SCAN+rVV10 relaxation of the solid metal in our DFT code (1 atoms): 9 s on 8 vCPUs (AMD EPYC)."]}